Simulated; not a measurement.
{"formula": "Cs3Ho2Br9", "space_group": "R-3c", "property": "refractive index and optical absorption", "method": {"name": "r²SCAN+rVV10 by independent particles, moved to HSE06's gap, without excitons, local fields, phonons or spin–orbit coupling", "program": "our DFT code"}, "notes": ["The 4f electrons of Ho are held in the core, so every transition from or to them is missing, and the real crystal can absorb light below these onsets.", "The onsets rest on HSE06's gap, which is too narrow in such halides, and leave out excitons, which lower a real edge and so take back part of that error. In our tests on five, that gap lay from 1.5 eV under the measured edge of absorption to 0.3 above it.", "The remaining notes are on the crystal's structure and ground state.", "Ho is calculated as trivalent, with its 4f electrons held in the core, so their moment and levels are left out. Its PAW file is pslibrary's, regenerated with an added f projector that was set by agreement with VASP.", "The gap in r²SCAN+rVV10 is usually too narrow, but the 4f levels that are left out, above all Pr's and Tb's, can really lie inside a wide gap, and make the real one narrower still."], "values": {"refractive_index_at_long_wavelengths": 1.81, "electronic_permittivity": 3.27, "refractive_index_at_589_nm": 1.84, "refractive_index_at_589_nm_by_polarisation": {"across c": 1.85, "along c": 1.83}, "birefringence_at_long_wavelengths": 0.019, "birefringence_at_589_nm": 0.022, "abbe_number": 32, "onset_of_direct_absorption_at_1_per_μm_eV": 5.42, "onset_above_band_gap_eV": 0.22, "onset_of_direct_absorption_at_10_per_μm_eV": 5.5, "direct_absorption_at_589_nm_per_μm": 0, "efficiency_of_an_ideal_solar_cell_0.5_μm_thick_by_direct_absorption_percent": 0.0}, "structure": {"cell": {"a": 13.473, "c": 19.093}, "sites": [["Cs", "18e", 0.3381, 0, 0.25], ["Ho", "12c", 0, 0, 0.1496], ["Br", "18e", 0.8411, 0, 0.25], ["Br", "36f", 0.0061, 0.1794, 0.4154]], "relaxed_in": "r²SCAN+rVV10", "starting_structure": "a measured one from the Crystallography Open Database"}, "ground_state": {"method": "r²SCAN+rVV10", "program": "our DFT code", "energy_above_hull_meV_per_atom": 0, "magnetic_order_without_4f_moments": "none"}, "notes_on_the_results": {"notes": ["Every transition is moved up by 0.72 eV, which makes the least direct gap 5.21 eV, as in HSE06. That is also its band gap.", "The transition across r²SCAN+rVV10's least direct gap, at Γ, is forbidden or nearly so: its Kane energy 2|p|²/m is under 0.01 eV. The first transition at that point whose mean Kane energy is 1 eV or more lies 0.23 eV higher.", "The polarisations' onsets lie close together: their spread, from where one reaches 1 per μm to where all do, is 0.04 eV.", "Up to 12 eV, the mean ε₂, smoothed, has peaks of 3.7 at 6.1 eV and 4.7 at 8.6 eV."], "on_the_method": {"known_error": "We have no test with 4f electrons held in the core, and in our tests on 54 other crystals with direct gaps over 1.2 eV, it missed the refractive index measured below the gap by 3% on average."}}, "run_times": {"this_property": ["Our DFT code, HSE06 single point with band energies (28 atoms, 9 k-points, bands at 3 k-points): 2.8 min on 32 vCPUs (AMD EPYC).", "Our DFT code, r²SCAN+rVV10 single point with independent-particle optics, 2 runs (28 atoms, 3×3×3 k-mesh): 31 s (1 k-point for the optics, 99 empty bands) and 9.0 min (189 empty bands) on 16 vCPUs (AMD EPYC).", "Together these used 4.0 vCPU-hours."]}}